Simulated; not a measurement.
{"formula": "Ta3Rh4Pd", "space_group": "Pmma", "property": "optical response and colour of a metal", "method": {"name": "r²SCAN", "program": "dft", "known_error": "In our tests on 21 metals, its reflectance near 633 nm missed the measured one by 4 percentage points in the median, but by 19 to 28 in copper, TiN and AuAl₂, and in an earlier test by 38 in VN."}, "notes": ["The spectrum is that of independent particles, without local fields or spin–orbit coupling. The free electrons' damping isn't calculated, but taken as 0.1 eV. The transitions between bands are smeared by 0.1 eV, and their lifetimes, which would smooth peaks and dips, are left out.", "A reflectance is a flat surface's at normal incidence, and the colour is that of its mirror reflection in daylight. They and ε are means over polarisations. The film is free-standing and has that mean ε, and the sunlight is AM1.5G. The sphere is far smaller than the wavelength, and a value for a range is a mean over photon energy.", "The lowest plasmon is taken as the first energy at which ε₁ rises through zero with an ε₂ under 2, or under 5 if that zero is sharp. The strongest peak of energy loss can lie far higher. Over 8 eV ε₁ often grazes zero, so the plasmon can be many eV wide, and another zero could have counted. Its energy hasn't been tested against measurement."], "values": {"unscreened_plasma_energy_of_free_electrons_eV": 3.0, "least_unscreened_plasma_energy_over_polarisations_eV": 2.59, "polarisation_of_plasmon_and_onset": "along b", "lowest_plasmon_eV": 10.19, "interband_onset_eV": null, "reflectance_percent": {"450 nm": 57, "550 nm": 58, "633 nm": 58, "650 nm": 58}, "permittivity_at_633_nm": {"ε1": 3.5, "ε2": 28}, "interband_ε2": {"0.5 eV": 106, "0.75 eV": 88, "1 eV": 51, "1.25 eV": 42, "1.5 eV": 32, "2 eV": 28, "3 eV": 22, "5 eV": 13}, "colour_CIELAB": {"L*": 81, "a*": 0, "b*": 1, "C*": 1}, "sunlight_absorbed_by_an_opaque_piece_percent": 38, "daylight_through_a_10_nm_film_percent": 15, "width_of_hyperbolic_range_eV": 0.0, "absorption_of_a_small_sphere_in_water_um2_per_um3": {"400 to 700 nm": 10, "700 to 1350 nm": 3.8}, "mean_interband_ε2_from_800_to_2500_nm": 60}, "structure": {"cell": {"a": 8.96, "b": 5.665, "c": 4.789}, "sites": [["Ta", "2a", 0, 0, 0], ["Ta", "2e", 0.25, 0, 0.3813], ["Ta", "2f", 0.25, 0.5, 0.3356], ["Rh", "4h", 0, 0.2503, 0.5], ["Rh", "4k", 0.25, 0.2557, 0.8534], ["Pd", "2b", 0, 0.5, 0]], "relaxed_in": "r²SCAN", "starting_structure": "a calculated one from the Alexandria database"}, "ground_state": {"method": "r²SCAN", "program": "dft", "energy_above_hull_meV_per_atom": 77, "magnetic_order": "none"}, "notes_on_the_results": {"notes": ["The free electrons' plasma energy is 3.00 eV (3.1 along a, 3.3 along b and 2.6 along c). The plasmon is given for light polarised along b, where the crystal conducts best. That polarisation's ε₁ first rises through zero at 0.40 eV, but with an ε₂ of 131 that is too damped to count as a plasmon. The lowest zero that is sharp, or has little loss, is the plasmon at 10.19 eV.", "For light polarised along b, the ε₂ of the transitions between bands is already over 1 at 0.3 eV, the lowest energy that is looked at, so no onset is given. A clear window, in which it stays under 1 just above the plasmon, is looked for only where the plasmon lies under 5 eV.", "At 633 nm, by axis, ε is 0.91 + 26i along a, −4.0 + 29i along b and 13 + 29i along c. Depending on the polarisation, it reflects 57% along a, 62% along b and 55% along c, a contrast of 7 points.", "The absorption of a small sphere of it in water has no strong, clear peak between 0.5 and 5 eV, but rises to 41 μm² per μm³ by 5 eV. The sphere's plasmon needs ε₁ near −3.5 and a small ε₂.", "From 0.83 eV to 2.91 eV, ε₁ is negative for one polarisation and positive for another, and that is the widest of several such stretches. But to count as hyperbolic it has to be larger in size than ε₂ in both, and no such range is 0.05 eV wide. Within that stretch it comes nearest at 1.52 eV, where ε is −11 + 32i along a, −4.6 + 36i along b and 9.0 + 28i along c."]}, "run_times": {"this_property": ["r²SCAN single point with independent-particle optics (16 atoms, 252 k-points, 126-point k-mesh for the optics, 280 bands, k·p interpolation between the k-points): 6.8 min on 4 vCPUs (Intel Xeon)."]}}